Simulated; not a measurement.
{"formula": "GaCm3Br3", "space_group": "Pm-3m", "property": "altermagnetism and spin splitting", "method": {"name": "r²SCAN+rVV10", "program": "dft", "known_error": "Its classing of a given order agreed with a second analysis for all 137 antiferromagnets in our tests, so it is as sure as the calculated order and structure."}, "notes": ["These values belong to the calculated collinear order, which may well not be the real one, and another order would have others.", "In the calculated order, spins are opposed in half of the Cm–Cm pairs at 4.16 Å and in all at 5.88 Å. The real crystal's pattern can be another.", "The values leave out spin–orbit coupling.", "The remaining notes are on the crystal's structure and ground state.", "Nearly all the compounds of Cm from which the hull is built are copies of like elements' compounds, so a missing competing phase is likelier than usual.", "Without a U, r²SCAN+rVV10 can turn an insulating oxide or halide with moments into a metal."], "caution": "The crystal's structure or ground state is in some doubt; see the notes after the results.", "values": {"is_altermagnet": false, "largest_spin_moment_within_a_sphere_μB": 6.83}, "structure": {"cell": {"a": 5.882}, "sites": [["Ga", "1a", 0, 0, 0], ["Cm", "3d", 0.5, 0, 0], ["Br", "3c", 0, 0.5, 0.5]], "relaxed_in": "r²SCAN+rVV10", "starting_structure": "a calculated one, made by putting other elements into a structure from the Materials Project or the Crystallography Open Database, with its cell estimated from like compounds, by learned potentials and a fit to DFT's volumes"}, "ground_state": {"method": "r²SCAN+rVV10", "program": "dft", "energy_above_hull_meV_per_atom": 50, "magnetic_order": "antiferromagnetic"}, "notes_on_the_results": {"notes": ["It isn't an altermagnet, since a translation takes one spin's atoms to the other's, which makes the two spins' bands the same at every k-point. None of the orders that were searched is one.", "The remaining notes are on the crystal's structure and ground state.", "In its magnetic order, a distortion strains the crystal by up to 0.6%, which is averaged out in the structure that is given.", "r²SCAN+rVV10 can choose the wrong magnetic order in a metal."]}}